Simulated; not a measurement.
{"formula": "Ra2ScPuO6", "space_group": "Fm-3m", "property": "magnetic ordering temperature, exchange couplings and magnons", "method": {"name": "r²SCAN+U (U = 1 eV on Pu) fit to collinear orders' energies, with a classical Monte Carlo", "program": "The DFT code and UppASD 6.0.2", "known_error": "Our tests had too few crystals with such spins to give its error."}, "notes": ["The couplings are from the energies of collinear orders, with the relaxed crystal held. 10 runs were made, in cells of up to 40 atoms. The k-meshes have 16 to 36 points.", "The Curie–Weiss temperature is much rougher than an ordering temperature, and can have the wrong sign where couplings compete.", "With the same couplings, quantum spins S would have mean-field and Curie–Weiss temperatures (S + 1)/S times as large as these classical ones.", "With a U the couplings and magnons may still be too strong. Classical spins order too low, which can hide that in the temperature.", "The remaining notes are on the crystal's structure and ground state.", "Nearly all the compounds of Ra from which the hull is built are copies of like elements' compounds, so a missing competing phase is likelier than usual.", "r²SCAN+U can choose the wrong magnetic order, or give one to a crystal that really has none."], "caution": "Some of these results are doubtful; see the notes after them.", "values": {"neel_temperature_K": null}, "structure": {"cell": {"a": 8.561}, "sites": [["Ra", "8c", 0.25, 0.25, 0.25], ["Sc", "4a", 0, 0, 0], ["Pu", "4b", 0.5, 0.5, 0.5], ["O", "24e", 0.2491, 0, 0]], "relaxed_in": "r²SCAN+U (U = 1 eV on Pu)", "starting_structure": "a guess, made by putting other elements into another crystal's structure, with its cell estimated from like compounds, by learned potentials and a fit to DFT's volumes"}, "ground_state": {"method": "r²SCAN+U", "program": "dft", "energy_above_hull_meV_per_atom": 0, "magnetic_order": "antiferromagnetic"}, "notes_on_the_results": {"notes": ["Because of the f moments of Pu, none of the figures below is given as a value.", "They are fitted to E = −Σ J e·e over pairs of unit vectors, so a positive J favours parallel spins. There are 2 couplings, out to 8.6 Å, which take in those of longer bonds. The fit misses the energies by 0.00 meV per spin, where those energies span 1.9 meV per spin. The spins are Pu 3.0 μB, by the orders' net moments. Spin–orbit coupling is left out, and the functional describes the f moments of Pu badly, so what follows may be far from the truth.", "The chief couplings in meV, each with the first atom's number of such neighbours and how their spins lie: Pu–Pu −0.01 (12 at 6.05 Å, half opposed), −0.30 (6 at 8.56 Å, opposed).", "All of one atom's couplings add up to: Pu +1.80 meV. In such a sum each counts as positive where it favours this order. In the model, parallel spins lie 1.9 meV per spin above this order, with the structure held.", "In the model this order is stable against every small turn, so no spiral, canting or other order lies lower.", "In a classical Monte Carlo (UppASD) it orders at 5.1 K, against 7.0 K in mean field. The order's stiffness depends on distant couplings, which stand in for all longer ones, so the Monte Carlo's figure is rough. The Curie–Weiss temperature is −7.5 K for these classical spins.", "Magnons, by UppASD's linear spin-wave theory without anisotropy: their band is 1.2 meV wide, and long waves travel at 0.93 km/s. But the long waves depend too much on distant couplings for that to be given as a value.", "The remaining notes are on the crystal's structure and ground state.", "The ground state's moments on plutonium are the spins alone, without the orbital moments that spin–orbit coupling brings. The real moments on plutonium, and their order, may be quite different, or they may vanish."]}, "run_times": {"this_property": ["r²SCAN+U single point, 6 runs (spin-polarised): from 34 s (20 atoms, 32 k-points) to 3.1 min (40 atoms, 16 k-points) on 4 vCPUs (Intel Xeon), summing to 8.2 min.", "r²SCAN+U single point, 4 runs (40 atoms, 16 k-points, spin-polarised): 37 to 91 s each on 16 vCPUs (Intel Xeon), summing to 3.7 min.", "UppASD, classical Heisenberg Monte Carlo temperature scan with the model's ground state and spin waves (2 spins and 18 couplings per cell, supercells of some thousands of spins): 20 s on 16 vCPUs (Intel Xeon).", "Together these used 97 vCPU-minutes."]}}